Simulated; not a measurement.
{"formula": "CaAgO2", "space_group": "Cmme", "property": "surface energy and work function", "of": {"face": "(2 0 1)", "termination": "O, with Ca2Ag2O2 at 0.33 Å beneath it as cut"}, "method": {"name": "r²SCAN on a slab", "program": "dft", "known_error": "In our r²SCAN tests, work functions were 0.2 eV too low on average and up to 0.7 (37 faces of 16 crystals), and five elements' mean surface energies within 21% of measurement; compounds' are untested."}, "notes": ["The surface stress is rough: in our test on one face of a metal, it went from 0.8 to 1.9 N/m with the mesh and the thickness.", "The slab is bare and stoichiometric. A learned potential (PET-OMat) chose its cut and starting positions, from which r²SCAN relaxed it, with its middle held. A reconstruction may have been missed, and no other thickness was tried."], "caution": "The crystal's structure or ground state is in some doubt; see the notes after the results.", "values": {"surface_energy_J_per_m2": 0.73, "work_function_eV": 4.09, "tensile_surface_stress_averaged_over_directions_N_per_m": 2.6, "outer_atoms_move_out_from_slab_middle_A": {"O": -0.02}}, "structure": {"cell": {"a": 6.842, "b": 9.106, "c": 3.406}, "sites": [["Ag", "4e", 0.25, 0.25, 0], ["Ca", "4d", 0, 0, 0.5], ["O", "4a", 0.25, 0, 0], ["O", "4g", 0, 0.25, 0.3654]], "relaxed_in": "r²SCAN", "starting_structure": "a calculated one from the Materials Project", "slab": {"atoms": 40, "thickness_A": 12.1, "surface_cell": {"a": 6.64, "b": 6.64, "gamma": 86.6}}}, "ground_state": {"method": "r²SCAN", "program": "dft", "energy_above_hull_meV_per_atom": 6, "magnetic_order": "none"}, "notes_on_the_results": {"notes": ["The cut breaks 9.1 Ca–O (2.41 Å) and 4.5 Ag–O (2.12 Å) bonds per nm², besides 4.5 Ag–O (2.76 Å) contacts, for the two new faces together.", "The remaining notes are on the crystal's structure and ground state.", "The crystal lies 6 meV per atom above another structure of this formula, one built by analogy with a form of SrAgO₂, in space group C2/m.", "By the formula's charges, there are holes on its Ag or its anions, which r²SCAN may spread too far. So the real crystal may have moments or a gap, as most other salts with such holes do in our calculations."]}, "run_times": {"this_property": ["The learned potential PET-OMat, first guess at the structure, which DFT may not use (8 atoms): 12 s on 4 vCPUs (AMD EPYC).", "The learned potential PET-OMat, screening and relaxations of candidate slabs, 3 runs (at most 112 atoms): from 29 s (1 face) to 3.2 min (13 faces) on 16 vCPUs (Intel Xeon), summing to 4.4 min.", "r²SCAN relaxation in a fixed cell, 3 runs (cell with vacuum): from 26 s (24 atoms, 66 k-points, 5 steps) to 81 s (48 atoms, 36 k-points, 5 steps) on 16 vCPUs (Intel Xeon), summing to 3.0 min.", "r²SCAN single point, 6 runs: from 18 s (8 atoms, 2,187 k-points) to 2.0 min (40 atoms, 81 k-points, cell with vacuum) on 16 vCPUs (Intel Xeon), summing to 5.7 min.", "Together these used 3.5 vCPU-hours.", "These runs were for 3 cuts of its faces together."]}}